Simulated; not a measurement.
{"formula": "BaCaGa4O8", "space_group": "Imm2", "property": "point defect", "of": {"defect": "Ca vacancy"}, "method": {"name": "r²SCAN supercell at one k-point, searched from several starting structures in PBEsol, corrected for its size, and set against HSE06's band edges", "program": "VASP 6.6.1, with our DFT code for the band edges and the permittivity, and pydefect 0.10.1 for the correction"}, "notes": ["Charges from +2 to −2 were calculated, in a supercell of 56 atoms whose images lie 9.7 Å apart. There, at one mean-value k-point, away from Γ, VASP relaxed 31 defect structures with PBEsol, and then, with r²SCAN, the best at each charge that the defect held. A relaxation stops, often at its first step in the second functional, once it is predicted to gain under 4 meV more in the first or 8 meV in the second, and that gain is counted. One that runs out of steps may have up to 50 meV left. The size correction (after Kumagai and Oba) uses a static permittivity of 10.9 to 11.9 by axis.", "Each charge's spin was chosen at a k-point that splits degenerate levels, and in PBEsol unless another came close there, so a higher one may be the true one.", "The remaining notes are on the crystal's structure and ground state.", "The gap in r²SCAN is typically 20 to 30% too narrow, by our tests."], "caution": "Some of these results are doubtful; see the notes after them.", "structure": {"cell": {"a": 8.235, "b": 9.185, "c": 5.159}, "sites": [["Ba", "2a", 0, 0, 0], ["Ca", "2b", 0, 0.5, 0.4207], ["Ga", "8e", 0.2084, 0.3325, 0.9495], ["O", "4c", 0.1925, 0, 0.5633], ["O", "4d", 0, 0.3262, 0.0786], ["O", "8e", 0.2047, 0.3345, 0.5918]], "relaxed_in": "r²SCAN", "starting_structure": "a measured one from the Crystallography Open Database"}, "values": {"stable_charges": null, "transition_levels": null, "formation_energy_with_fermi_level_at_valence_band_top_eV": null, "formation_energy_with_fermi_level_in_mid_gap_eV": null}, "ground_state": {"method": "r²SCAN", "program": "our DFT code", "energy_above_hull_meV_per_atom": 0, "magnetic_order": "none"}, "notes_on_the_results": {"notes": ["The band edges are HSE06's, by our DFT code, 4.9 eV apart. Aligned by the mean electrostatic potential, HSE06's valence-band top lies 0.77 eV below r²SCAN's, and its conduction-band bottom 0.34 eV above r²SCAN's, whose gap is 3.81 eV with the supercell's settings. Unless it is said below, a deep level stays put while those edges move, so its depth changes by that edge's shift.", "The defect's levels aren't settled, since at a charge of +2 the whole cell rearranged. Started from the same rearrangement, the perfect supercell gains nothing that matters in PBEsol, so the rearrangement is the defect's own, and reaches too far for this cell.", "The study goes on without counting those runs of the defect, so none of the numbers below is settled. As the Fermi level rises through the gap, the defect's charge goes from +2 to 0, then −2. (+2/0) lies 1.05 eV above the valence-band top and 3.88 eV below the conduction-band bottom. It takes more than one electron at once (negative U), and there the charge +1 lies 2.28 eV higher. (0/−2) lies 1.63 eV above the valence-band top and 3.29 eV below the conduction-band bottom. It takes more than one electron at once (negative U), and there the charge −1 lies 0.21 eV higher.", "At a charge of −2, its 6 nearest O (at first 2.38 to 2.44 Å away) move about 0.2 Å outwards. At a charge of 0, its 6 nearest O (at first 2.38 to 2.44 Å away) move by up to 0.1 Å outwards and 0.3 Å inwards, and two O have formed a bond of 1.49 Å. At a charge of +2, with two unpaired electrons and 80% of the atoms' spin on four O, its 6 nearest O (at first 2.38 to 2.44 Å away) move by up to 0.3 Å outwards and 0.3 Å inwards, and two O have formed a bond of 1.49 Å.", "Formation energy, not settled: 3.46 eV with the Fermi level in mid-gap (3.02 eV at the valence-band top and −1.47 eV at the conduction-band bottom), under the conditions of growth that favour the defect most, with a chemical potential, counted from the element at 0 K, of −5.66 eV for Ca, in equilibrium with O₂ gas at 1000 K and 1 bar and solid BaGa₄O₇ (structure by analogy). Under the conditions that favour it least, it costs 2.87 eV more. Where the energy is below zero, the defect would form until it had moved the Fermi level.", "At a charge of 0 the defect can capture an electron from the conduction-band bottom, which frees 3.09 eV. Its luminescence isn't settled, since its levels aren't, so these numbers are only for information. The atoms then move, by 3.0 amu^½ Å in mass-weighted distance, and give 3.35 eV to phonons, which is more than that, so it gives off no light. Of that relaxation, 0.36 eV is the correction for the cell's size, mostly for the ions' polarisation beyond it. The motion and its forces are only those within the cell. By the forces that set off that motion, the phonons' mean energy is 76 meV, and so the Huang–Rhys factor is 44. The two states' parabolas cross 0.01 eV up, which is the classical barrier to capture without light. Any error in HSE06's gap passes into these energies. This capture is at the level (0/−1), 1.84 eV above the valence-band top and 3.09 eV below the conduction-band bottom. That isn't among the levels above, since the state at a charge of −1 misses being stable by 0.21 eV where it comes nearest. In that state, with one unpaired electron and 90% of the atoms' spin on two O, its 6 nearest O (at first 2.38 to 2.44 Å away) move by up to 0.1 Å outwards and 0.2 Å inwards.", "At a charge of +2 and 0 at least one starting structure didn't settle, or rearranged the whole cell, and is left out. At a charge of 0 or above, the vacancy's holes can bond the anions around it in many ways. So further starting structures brought those anions together, or moved one towards the empty site. The most promising new structures, if any, were also relaxed in r²SCAN, and count where it finds them clearly lower. A still lower one isn't ruled out.", "These further numbers aren't settled. Another state at a charge of +2 isn't counted, since the whole cell rearranged. If it is counted, then by r²SCAN's own states, at +2, +1, 0, −1 and −2, (+2/−2) lies 1.64 eV above the valence-band top."], "on_the_method": {"known_error": "This sort of defect wasn't checked systematically, but donors' levels deeper than 0.1 eV were 0.4 eV from measured ones on average, and anion vacancies' 0.6 eV; formation energies were 0.5 eV off for Schottky and Frenkel pairs, nearly all in halides, and a like calculation of neutral oxygen vacancies was 0.8 eV off."}}, "run_times": {"this_property": ["Our DFT code, r²SCAN single point (14 atoms, 45 k-points): 12 s on 4 vCPUs (Intel Xeon).", "Our DFT code, HSE06 single point with band energies (14 atoms, 32 k-points, bands at 1 k-point): 92 s on 16 vCPUs (Intel Xeon).", "Our DFT code, r²SCAN single point with band energies (14 atoms, 144 k-points, bands at 4 k-points): 12 s on 4 vCPUs (AMD EPYC).", "Our DFT code, r²SCAN DFPT Γ-point phonons, permittivity and Born charges with their ground state (14 atoms, 45 k-points, further k-points of its own for the field's response): 32 s on 16 vCPUs (AMD EPYC).", "pydefect, finite-size charge corrections, 29 runs: 2 to 3 s each on 4 vCPUs, summing to 69 s.", "Its runs, timed or not, include those on the perfect crystal, and any on an element, but not those behind its hull of competing phases."]}}